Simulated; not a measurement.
{"material": "amorphous Zn₇₂Al₂₈ oxide", "family": "amorphous oxide semiconductors", "design": {"base": "Zn", "second": "Al", "second_percent": 28, "third": null, "third_percent": 0, "fourth": null, "fourth_percent": 0}, "nominal_atomic_percent": {"Al": 13.08, "O": 53.27, "Zn": 33.64}, "method": "One cell of this glass, which learned potentials quenched from the melt and DFT then relaxed. One cell's values scatter about the glass's. Springs kept the hot anions from pairing. So fast a quench leaves more disorder than a real glass has, and the composition may really crystallise or unmix. VASP then calculated the cells in r²SCAN+rVV10 at one k-point, without spin. A cell counts as relaxed if no force is over 0.15 eV/Å. A learned potential proposes how the ions follow a strain or a field, and directions in which it slides are pinned. That can leave one cell's modulus a fifth too high. The moduli are Voigt's averages, an upper bound. Neighbours are counted within 1.32 times the cation's usual distance to its three nearest anions, and their means are over the cations. The mean bond length averages each kind of bond's median. The formation energy is from the elements' crystals and molecules, whose runs had their own cutoff and k-meshes, with no correction. The electrons' responses are plain r²SCAN's. The spectrum is of independent electrons on a finer mesh, with the empty bands raised by HSE06's shift. Tauc's line is fitted where α is 30,000 to 200,000 per cm, and no gap is given where it ends well below the cells' lowest transitions. The index is at 633 nm, from ε∞ in a finite field, with that spectrum's dispersion.", "check_against_measurements": {"summary": "Against measurements on dense films and bulk glasses of oxides and oxynitrides, this method's mean error, and its root-mean-square error in a change, were: density 1% low and 5% (45 cases); Young's modulus 18% low and 21% (29 cases); index 1% high and 3% (34 cases); dielectric constant κ 3% low and 37% (76 cases); Tauc gap 13% low and 23% (31 cases, and 1 with no value). Over amorphous materials of all sorts, they were 1% high and 2% for 50 bond lengths, and 1% high and 13% for 53 coordination numbers. No formation energy or thermal conductivity was compared.", "properties": {"density": {"bar": "met", "least_change_taken_as_resolved": "12%"}, "Young's modulus": {"bar": "missed, with an error in a change of 21% (23% among films), against a bar of 11% and 64% for predicting no change", "least_change_taken_as_resolved": "26%"}, "refractive index": {"bar": "missed, with an error in a change of 4.1% among films, against a bar of 3.5% and 19% for predicting no change", "least_change_taken_as_resolved": "7%"}, "dielectric constant κ": {"bar": "missed, with an error in a change of 37% (45% among films), against a bar of 15% and 90% for predicting no change", "least_change_taken_as_resolved": "57%"}, "mean bond length": {"bar": "missed, with an error in a change of 2.7% among films, against a bar of 2% and 22% for predicting no change", "least_change_taken_as_resolved": "4%"}, "mean coordination number": {"bar": "missed, with an error in a change of 13% (15% among films), against a bar of 10% and 69% for predicting no change", "least_change_taken_as_resolved": "17%"}}}, "atoms_in_the_cell": {"Al": 12, "O": 51, "Zn": 33}, "density_g_per_cm3": 4.952, "youngs_modulus_gpa": 93.469, "mean_coordination": 4.244, "mean_bond_length_angstrom": 1.928, "formation_energy_ev_per_atom": -2.066, "bulk_modulus_gpa": 96.168, "shear_modulus_gpa": 34.928, "failures": [], "structure_from_the_learned_potential": {"cubic_cell_side_angstrom": 10.366, "positions_angstrom": {"Al": [[7.217, 3.812, 9.193], [1.706, 9.336, 1.84], [5.497, 9.917, 0.248], [1.081, 2.089, 2.189], [5.3, 9.392, 3.508], [1.479, 3.58, 7.69], [8.661, 0.882, 0.25], [3.069, 8.813, 5.826], [8.451, 6.269, 0.605], [0.339, 2.342, 5.371], [8.977, 8.824, 2.288], [3.661, 6.979, 3.732]], "O": [[5.269, 10.289, 1.984], [0.435, 3.022, 3.553], [0.335, 5.871, 3.575], [9.367, 1.154, 4.913], [4.627, 8.433, 10.179], [9.801, 0.086, 9.405], [2.07, 9.912, 0.228], [8.456, 0.094, 1.901], [4.808, 5.831, 0.76], [7.159, 7.002, 5.196], [4.82, 3.15, 1.066], [9.347, 8.697, 4.011], [3.357, 2.5, 3.316], [10.191, 2.325, 7.183], [3.389, 9.643, 7.301], [6.385, 2.121, 3.835], [7.271, 4.886, 2.84], [5.359, 4.734, 5.605], [1.487, 7.85, 8.68], [6.235, 7.218, 7.972], [8.02, 4.519, 7.785], [3.275, 5.291, 3.395], [1.576, 1.027, 5.592], [2.245, 2.147, 8.597], [1.385, 0.399, 2.81], [9.681, 5.174, 1.23], [7.248, 5.202, 10.275], [8.605, 4.015, 5.061], [4.352, 2.162, 6.153], [6.651, 9.92, 4.531], [0.512, 4.555, 8.857], [2.964, 4.659, 7.977], [1.975, 3.114, 1.032], [8.857, 9.114, 7.132], [9.93, 6.505, 6.558], [10.169, 1.893, 0.878], [2.619, 8.024, 2.638], [5.196, 7.66, 3.15], [5.587, 3.346, 8.737], [7.954, 7.484, 1.794], [7.163, 9.956, 9.915], [7.301, 1.348, 7.035], [1.449, 3.719, 5.901], [3.9, 9.745, 4.534], [3.751, 7.227, 5.486], [7.825, 2.286, 9.865], [1.322, 8.611, 5.536], [2.177, 6.078, 0.586], [9.004, 7.225, 9.556], [0.17, 8.436, 1.5], [4.714, 0.749, 9.591]], "Zn": [[9.494, 5.754, 8.317], [0.284, 8.223, 7.215], [5.494, 6.656, 6.268], [7.617, 8.484, 8.622], [3.291, 4.503, 1.457], [7.921, 8.791, 5.468], [5.542, 6.554, 9.554], [0.281, 3.789, 0.238], [0.12, 8.635, 9.855], [7.965, 0.968, 3.616], [5.945, 1.171, 5.612], [3.939, 2.546, 9.784], [6.333, 1.314, 8.698], [5.011, 1.843, 2.415], [1.12, 1.116, 9.811], [6.095, 4.508, 1.39], [2.958, 1.133, 7.059], [0.798, 6.451, 1.807], [9.284, 4.464, 3.18], [8.37, 2.942, 6.683], [6.889, 6.734, 3.279], [0.105, 7.226, 4.811], [0.323, 10.107, 4.621], [9.225, 0.622, 7.493], [8.253, 5.672, 6.033], [2.903, 0.957, 4.223], [1.63, 4.595, 4.227], [4.041, 3.644, 4.655], [3.127, 9.164, 9.102], [3.654, 7.336, 1.052], [6.726, 3.916, 4.45], [2.065, 5.99, 9.018], [4.572, 3.91, 7.235]]}}, "structure_relaxed_by_dft": {"cubic_cell_side_angstrom": 10.34, "positions_angstrom": {"Al": [[7.192, 3.814, 9.165], [1.702, 9.311, 1.853], [5.496, 9.89, 0.25], [1.123, 2.095, 2.192], [5.288, 9.355, 3.502], [1.451, 3.556, 7.671], [8.646, 0.889, 0.248], [3.061, 8.777, 5.823], [8.426, 6.266, 0.598], [0.322, 2.354, 5.35], [8.946, 8.815, 2.281], [3.644, 6.951, 3.734]], "O": [[5.25, 10.248, 1.981], [0.437, 3.022, 3.54], [0.322, 5.858, 3.556], [9.326, 1.169, 4.906], [4.65, 8.396, 10.158], [9.788, 0.085, 9.387], [2.088, 9.888, 0.248], [8.423, 0.104, 1.89], [4.796, 5.81, 0.765], [7.144, 6.987, 5.185], [4.815, 3.136, 1.057], [9.322, 8.686, 3.998], [3.297, 2.478, 3.284], [10.169, 2.342, 7.172], [3.409, 9.617, 7.283], [6.343, 2.116, 3.813], [7.264, 4.862, 2.837], [5.346, 4.715, 5.58], [1.502, 7.84, 8.661], [6.226, 7.206, 7.943], [7.982, 4.526, 7.754], [3.28, 5.262, 3.391], [1.552, 1.03, 5.587], [2.232, 2.133, 8.574], [1.38, 0.4, 2.815], [9.651, 5.164, 1.211], [7.22, 5.205, 10.242], [8.601, 3.995, 5.048], [4.332, 2.149, 6.109], [6.632, 9.891, 4.517], [0.504, 4.546, 8.833], [2.952, 4.627, 7.961], [1.988, 3.099, 0.991], [8.853, 9.094, 7.117], [9.917, 6.482, 6.539], [10.15, 1.891, 0.894], [2.604, 7.992, 2.646], [5.177, 7.626, 3.145], [5.571, 3.328, 8.707], [7.926, 7.476, 1.783], [7.156, 9.95, 9.886], [7.278, 1.328, 7.024], [1.455, 3.711, 5.884], [3.893, 9.7, 4.529], [3.73, 7.188, 5.486], [7.814, 2.3, 9.846], [1.321, 8.59, 5.52], [2.173, 6.084, 0.579], [8.986, 7.221, 9.536], [0.167, 8.423, 1.505], [4.686, 0.74, 9.579]], "Zn": [[9.465, 5.749, 8.3], [0.298, 8.2, 7.202], [5.48, 6.64, 6.246], [7.601, 8.478, 8.586], [3.284, 4.506, 1.426], [7.904, 8.778, 5.465], [5.543, 6.537, 9.534], [0.261, 3.765, 0.228], [0.135, 8.609, 9.837], [7.937, 0.978, 3.6], [5.931, 1.154, 5.596], [3.9, 2.543, 9.762], [6.301, 1.314, 8.679], [4.967, 1.823, 2.396], [1.127, 1.111, 9.806], [6.086, 4.486, 1.396], [2.944, 1.125, 7.041], [0.79, 6.441, 1.793], [9.263, 4.432, 3.153], [8.334, 2.933, 6.674], [6.878, 6.71, 3.273], [0.104, 7.212, 4.791], [0.312, 10.092, 4.606], [9.215, 0.629, 7.48], [8.236, 5.658, 6.01], [2.902, 0.946, 4.244], [1.619, 4.603, 4.223], [4.012, 3.625, 4.628], [3.143, 9.158, 9.088], [3.658, 7.324, 1.061], [6.72, 3.892, 4.449], [2.069, 5.971, 8.988], [4.56, 3.898, 7.208]]}}, "run_times": ["melt and quench on the learned potential PET-MAD-S 1.6, 6 runs (96 to 105 atoms): 1,821 to 3,341 s each on 16 vCPUs (AMD EPYC, Intel Xeon).", "r²SCAN+rVV10 relaxation in VASP, 6 runs (96 to 105 atoms): 621 to 1,708 s each on 16 vCPUs (AMD EPYC, Intel Xeon).", "r²SCAN response to a field in VASP, 4 runs (96 to 105 atoms): 1,272 to 1,975 s each on 16 vCPUs (AMD EPYC, Intel Xeon).", "r²SCAN+rVV10 force constants in VASP, 4 runs (96 to 105 atoms): 1,079 to 1,761 s each on 16 vCPUs (AMD EPYC).", "r²SCAN+rVV10 elastic constants in VASP, 6 runs (96 to 105 atoms): 1,838 to 2,464 s each on 16 vCPUs (AMD EPYC, Intel Xeon).", "HSE06 levels in VASP, 4 runs (96 to 105 atoms): 163 to 232 s each on 16 vCPUs (AMD EPYC, Intel Xeon).", "r²SCAN optical spectrum in VASP, 4 runs (96 to 105 atoms): 1,127 to 1,692 s each on 16 vCPUs (Intel Xeon)."]}